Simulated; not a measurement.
{"step": "Al(iPr-amd)I2* → Al(iPr-amd)I* + I*", "abbreviations": {"iPr-amd": "N,N'-diisopropylacetamidinate, C8H17N2"}, "face": "θ-CuAl₂(001)", "about": "Part of a network of reactions for the thermal atomic layer deposition of CuAl2 on itself. The slab was cut from the crystal at rev-vdW-DF2's lattice (a = 6.044, c = 4.870 Å), and is 7.1 Å thick, with its lowest 55% of atoms held and Al outermost. In rev-vdW-DF2 it had the lowest surface energy of 29 endings of 9 low-index faces that aren't polar, each in its smallest cell, at chemical potentials midway between those of the film's equilibria with its two neighbouring solids. In rev-vdW-DF2's tests of this slab with Cl, CO and an adatom, a finer k-mesh than the energies' moved an energy of adsorption by up to 0.07 eV (5.8%), a wider cell (where the site was the same) by 0.02 eV (1.8%), and more held layers by 0.10 eV (8.0%), where the percentages are of those energies' mean size. The film is taken to be this form of the crystal, though it may grow in another, or be amorphous.", "method": "Plane-wave PAW DFT in our DFT code. rev-vdW-DF2 made the structures and vibrations, from starts that learned potentials proposed, and r²SCAN+rVV10, optB88-vdW and RPBE are single points on those structures. optB88-vdW is close kin to rev-vdW-DF2, so their agreement shows little, and RPBE has no dispersion, so it binds large fragments too weakly. A star marks what is adsorbed. Each fragment is alone in its cell on a clean face, where a film that grows is crowded and rough. Energies are electronic, with no zero-point energy unless they say so. The slab is Al80Cu30, with its lowest 60 atoms held, in a cell of 1.83 nm² by 25 Å, with a dipole correction. Its k-mesh is 2×2 shifted for structures and 3×3 for energies, which are extrapolated from a Gaussian smearing of 0.2 eV. Each energy had a search for lower electronic states. rev-vdW-DF2's also tested for a magnet, and the other methods have spin only where it found one. Wavenumbers are with the slab held still, so by the reduced mass the stretch of a bond to one of its atoms is too low, by up to about half where that atom is much the lighter. Reactants and products are each at their lowest found, and apart, from runs that aren't among those timed here. Free molecules and solids were relaxed in rev-vdW-DF2 too, in cells and meshes of their own, and each method has one cutoff for them and the slab. Atoms count as bonded within 1.22 times the sum of their covalent radii plus 0.1 Å, and hollows of different stacking aren't told apart.", "search": "The learned potential PET-MAD began 18 scans and 40 guesses with the bonds half made, and refined the lowest, which it also tried at 24 other places. Another learned potential climbed from 32 copies of the lowest tops. DFT tried 3 of the lowest paths, and a lower one may exist. Moves between sites and conformers are taken to be faster than the step. One calculator jumped between all these structures, which is the likely cause of any warning on its trajectory's energy.", "known_errors": ["Against 15 barriers of small molecules on Ru, Rh, Ir and NiAl, derived from measurements (three are those of functionals that match molecular beams, one of them RPBE), the mean absolute error was 0.41 eV (46% of the mean size) in rev-vdW-DF2, 0.50 (55%) in r²SCAN+rVV10, 0.35 (39%) in optB88-vdW and 0.16 (18%) in RPBE. On average rev-vdW-DF2 put the 7 from the gas 0.56 eV (77%) too low, the 5 splittings on the surface 0.29 eV (31%) too low and the 3 recombinations 0.28 eV (22%) too high. In rev-vdW-DF2, 29 differences between them of over 0.2 eV (0.87 on average) were 58% off, and 86% had the right sign. So rev-vdW-DF2 missed our pass mark (0.2 eV and 25%, with differences under 50% off and 85% right in sign). RPBE met it. Trends between faces are barely tested. No measured case had a halogen, a precursor or a large ligand, or was on Mo or a silicide.", "In all 26 whole reactions that were checked against tabulated enthalpies (of metal halides, carbonyls and RuO₄), all four methods put the way from the gaseous precursor to the film too far uphill, by a mean 1.6 to 1.9 eV a molecule (47% to 57% of the mean size). Their spread doesn't show this error, and how it's shared among the steps is unknown.", "A random 162 steps were searched again on PET-MAD alone, about three times as hard and from another seed. In rev-vdW-DF2 its top was over 0.1 eV lower (about 14% of a typical barrier) in 24, and that much higher in 11. Only 10 of the lower ones were converged saddles that lead to the products, and those were at most 0.5 eV lower.", "As a test of the program alone, VASP made r²SCAN+rVV10 single points on the same structures for 1099 steps of smaller fragments without spin. Its barriers differed from our DFT code's by a mean 0.004 eV (0.6% of their mean size), and by at most 0.03."], "outcome": "The top is a saddle that was converged on DFT's forces, with a negative curvature along its mode. DFT relaxations from its two sides gave the structures before and after it. Those could stop at 0.05 eV/Å, so either may be a shelf and no true minimum.", "top_above_the_reactants_eV": {"rev-vdW-DF2": 0.11, "r²SCAN+rVV10": 0.14, "optB88-vdW": 0.08, "RPBE": 0.06, "range": "0.08 eV, of values near zero (0.06 eV without RPBE)"}, "top_above_the_free_molecule_eV": {"rev-vdW-DF2": -1.28, "r²SCAN+rVV10": -1.36, "optB88-vdW": -1.38, "RPBE": 1.13, "range": "2.51 eV, 195% of their mean size (0.10 eV without RPBE)", "signs": "differ, but only by RPBE's"}, "reaction_energy_eV": {"rev-vdW-DF2": -0.33, "r²SCAN+rVV10": -0.18, "optB88-vdW": -0.43, "RPBE": -0.65, "range": "0.47 eV, 118% of their mean size (0.25 eV without RPBE)", "signs": "agree"}, "rates": {"about": "By transition-state theory, at kT/h over the highest in free energy of the top and the two sides, with no tunnelling, diffusion or count of equivalent paths. Where two fragments meet, a constant is per site, and is to be multiplied by both coverages. The adsorbate's atoms vibrate harmonically on a rigid slab, with imaginary modes and those under 50 cm⁻¹ raised to that, which understates the entropy of what is loosely bound.", "°C": [200, 300, 400], "forward": {"rev-vdW-DF2_zero_point_change_to_the_top_eV": -0.01, "rev-vdW-DF2_prefactor_over_the_top_at_300_°C_per_s": "3.2e+12", "log10_rate_constant_per_s": {"rev-vdW-DF2": [11.4, 11.6, 11.7], "r²SCAN+rVV10": [11.1, 11.4, 11.6], "optB88-vdW": [11.7, 11.8, 11.9], "RPBE": [12.0, 12.1, 12.2], "range": [0.9, 0.7, 0.6], "range_without_RPBE": [0.6, 0.4, 0.3]}}, "backward": {"rev-vdW-DF2_zero_point_change_to_the_top_eV": 0.01, "rev-vdW-DF2_prefactor_over_the_top_at_300_°C_per_s": "1.2e+12", "log10_rate_constant_per_s": {"rev-vdW-DF2": [7.2, 8.1, 8.7], "r²SCAN+rVV10": [8.6, 9.2, 9.6], "optB88-vdW": [6.5, 7.5, 8.1], "RPBE": [4.4, 5.8, 6.7], "range": [4.2, 3.4, 2.9], "range_without_RPBE": [2.1, 1.7, 1.5]}}, "from_the_gas": {"about": "Of an ideal gas that is trapped at every collision, and then either leaves or takes this step, on 15 sites a nm².", "collisions_per_site_and_s_at_10_Pa": [3900.0, 3600.0, 3300.0], "log10_chance_per_collision": {"rev-vdW-DF2": [0.0, 0.0, -0.1], "r²SCAN+rVV10": [0.0, 0.0, 0.0], "optB88-vdW": [0.0, 0.0, 0.0], "RPBE": [-21.1, -19.0, -17.4], "range": [21.1, 19.0, 17.4], "range_without_RPBE": [0.0, 0.0, 0.1]}}}, "in_rev-vdW-DF2": {"apart": {"Al(iPr-amd)I2*": "Al to 4 Al and 1 Cu; C to 1 Al; N to 1 Al (×2); I to 1 Al (×2)", "Al(iPr-amd)I*": "Al to 2 Al; C to 1 Al; N to 1 Al (×2)", "I*": "I to 2 Al"}, "along_the_path": {"before": {"eV_against_the_top_on_the_structures_mesh": -0.12, "parting_Al1–I29_Å": 2.81, "bonded": "Al to 4 Al and 1 Cu; C to 1 Al; N to 1 Al (×2); I to 1 Al (×2)"}, "top": {"eV_against_the_top_on_the_structures_mesh": 0.0, "parting_Al1–I29_Å": 3.81, "bonded": "Al to 4 Al and 1 Cu; C to 1 Al; N to 1 Al (×2); I to 1 Al (×2)"}, "after": {"eV_against_the_top_on_the_structures_mesh": -0.23, "parting_Al1–I29_Å": 5.39, "bonded": "Al to 4 Al and 1 Cu; C to 1 Al; N to 1 Al (×2); I to 1 Al"}}, "at_the_top": {"bonds_to_the_slab_Å": {"Al1–Cu(s)": [2.49], "Al1–Al(s)": [2.71, 2.79, 3.07, 3.15], "C6–Al(s)": [2.2], "N7–Al(s)": [2.02], "N18–Al(s)": [1.94], "I29–Al(s)": [2.73], "I30–Al(s)": [3.02]}, "own_bonds_Å": {"Al1–C6": 2.5, "C2–C6": 1.52, "Al1–N7": 1.97, "C6–N7": 1.51, "N7–C8": 1.51, "C8–C10": 1.53, "C8–C14": 1.53, "Al1–N18": 1.98, "C6–N18": 1.54, "N18–C19": 1.51, "C19–C21": 1.53, "C19–C25": 1.53, "Al1–I30": 2.64}, "bader_charge_e": -1.86, "bader_charges_e": {"Al1": 1.94, "C2": 0.02, "C6": -0.05, "N7": -1.49, "C8": 0.31, "C10": 0.01, "C14": 0.02, "N18": -1.5, "C19": 0.3, "C21": 0.02, "C25": 0.01, "I29": -0.68, "I30": -0.7}, "work_function_eV": {"clean": 4.06, "with_it": 3.78}, "d_band_centre_of_the_bonded_atoms_when_clean_eV": -3.83, "largest_move_of_a_slab_atom_Å": 0.53, "wavenumbers_cm-1": "12i 37 48 53 75 80 82 94 104 110 135 141 149 181 183 203 222 234 245 252 264 287 296 306 321 340 388 394 410 418 438 495 573 627 677 714 728 822 839 895 899 917 921 923 952 1028 1063 1081 1095 1101 1114 1122 1145 1157 1288 1301 1341 1344 1350 1355 1361 1365 1374 1412 1416 1420 1427 1434 1442 1449 1452 1457 1459 2889 2892 2927 2929 2937 2945 2954 2990 2994 2997 3001 3004 3015 3018 3027 3035 3055", "structure_Å": "Al1 0.00 0.00 1.73; C2 -1.95 3.13 2.84; H3 -1.74 2.96 3.90; H4 -1.57 4.13 2.58; H5 -3.04 3.17 2.70; C6 -1.35 2.10 1.90; N7 -1.82 0.67 2.03; C8 -2.75 0.19 3.12; H9 -2.85 -0.89 2.87; C10 -4.17 0.78 3.08; H11 -4.23 1.74 3.61; H12 -4.87 0.09 3.58; H13 -4.53 0.93 2.05; C14 -2.22 0.26 4.55; H15 -2.86 -0.36 5.19; H16 -2.26 1.28 4.95; H17 -1.20 -0.12 4.64; N18 0.18 1.95 1.98; C19 1.07 2.51 3.08; H20 2.07 2.21 2.73; C21 0.88 1.86 4.44; H22 0.93 0.76 4.38; H23 -0.07 2.15 4.91; H24 1.69 2.18 5.11; C25 1.09 4.04 3.20; H26 0.22 4.44 3.74; H27 1.14 4.52 2.21; H28 1.99 4.34 3.75; I29 3.65 -0.38 2.76; I30 0.07 -2.27 3.09; Cu(s) 0.31 -0.17 -0.73; Al(s) 2.74 -0.10 0.19; Al(s) 0.47 -2.56 0.11; Al(s) 0.76 2.16 0.15; Al(s) -2.25 -0.13 0.23; Al(s) -2.09 2.86 -0.03"}}, "notes": ["Whatever has over nine atoms other than H is in a wider cell than the rest. Each energy is taken against its own cell's clean slab.", "In RPBE the reactant lies above the free molecule at this structure, so that method's rates here mean little.", "No barrier was sought between the gas and its adsorbed state."], "run_times": ["a search for a fragment's poses with the learned potential PET-MAD (140 atoms): 1,162 s on 16 vCPUs (Intel Xeon).", "a search for a step's saddles with the learned potential PET-MAD (140 atoms): 1,335 s on 16 vCPUs (Intel Xeon).", "rev-vdW-DF2 search for a saddle and its ends in our DFT code, with the learned potential PET-MAD choosing the steps (140 atoms): 1,425 s on 16 vCPUs (AMD EPYC).", "rev-vdW-DF2 relaxation of a slab in our DFT code (110 atoms): 31 s on 16 vCPUs (AMD EPYC).", "rev-vdW-DF2 single point on a slab in our DFT code, with a search for lower electronic states, 3 runs (110 to 140 atoms): 31 to 241 s each on 16 vCPUs (AMD EPYC).", "r²SCAN+rVV10 single point on a slab in our DFT code, with a search for lower electronic states, 2 runs (110 to 140 atoms): 165 to 523 s each on 16 vCPUs (AMD EPYC, Intel Xeon).", "optB88-vdW single point on a slab in our DFT code, with a search for lower electronic states, 2 runs (110 to 140 atoms): 66 to 143 s each on 16 vCPUs (AMD EPYC, Intel Xeon).", "RPBE single point on a slab in our DFT code, with a search for lower electronic states, 2 runs (110 to 140 atoms): 41 to 58 s each on 16 vCPUs (AMD EPYC).", "searches for saddles and their ends with a learned potential, and not DFT (140 atoms): 30 s on one shared H100.", "rev-vdW-DF2 force constants of an adsorbate by finite differences in our DFT code, 5 runs (140 atoms): 918 to 2,797 s each on 16 vCPUs (AMD EPYC, Intel Xeon)."]}